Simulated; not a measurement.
{"formula": "Be2CoBr6", "space_group": "C2/c", "property": "band gap", "method": {"name": "HSE06, without phonons or spin–orbit coupling", "program": "dft", "known_error": "In our tests on 44 magnetic insulators of 3d metals, HSE06 missed the measured gap, mostly an edge of absorption, by 0.7 eV on average, and was usually too wide."}, "notes": ["HSE06's band edges were sought on its k-mesh, at points where the ground state's bands lie at or near their edges, and where its own levels pointed to a narrower gap. So a place that symmetry doesn't fix is usually taken from those bands, and is only rough.", "Excitations within a partly filled d shell can absorb light far below this gap.", "Coordinates of k are in the reciprocal axes of the conventional cell.", "The remaining notes are on the crystal's structure and ground state.", "r²SCAN+U+rVV10 can choose the wrong magnetic order, or give one to a crystal that really has none."], "caution": "The crystal's structure or ground state is in some doubt; see the notes after the results.", "values": {"band_gap_eV": 3.96, "gap_type": "direct", "valence_top_at": "near k = (0.4, 0, −0.1)", "conduction_bottom_at": "near k = (0.4, 0, −0.1)", "least_direct_gap_eV": 3.96, "sizes_of_the_largest_moments_within_atomic_spheres_μB": {"Co": 2.63}}, "structure": {"cell": {"a": 13.025, "b": 12.972, "c": 6.112, "beta": 113.83}, "sites": [["Be", "8f", 0.2109, 0.079, 0.3187], ["Co", "4e", 0, 0.2984, 0.25], ["Br", "8f", 0.1105, 0.403, 0.5966], ["Br", "8f", 0.1214, 0.21, 0.0983], ["Br", "8f", 0.1605, 0.0675, 0.6174]], "relaxed_in": "r²SCAN+U+rVV10 (U = 2.3 eV on Co)", "starting_structure": "a calculated one from the Alexandria database"}, "ground_state": {"method": "r²SCAN+U+rVV10", "program": "dft", "energy_above_hull_meV_per_atom": 34, "band_gap_eV": 2.99, "magnetic_order": "antiferromagnetic"}, "notes_on_the_results": {"notes": ["The conduction bands are as low at the zone-boundary point k = (1, 0, −0.5), to within 0.01 eV.", "The remaining notes are on the crystal's structure and ground state.", "The crystal's relaxation moved far from the starting structure."]}, "run_times": {"this_property": ["HSE06 single point with band energies (18 atoms, 18 k-points, bands at 7 k-points, spin-polarised): 2.1 min on 16 vCPUs (Intel Xeon)."]}}